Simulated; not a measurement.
{"formula": "Na2LiBO3", "space_group": "C2", "property": "refractive index and optical absorption", "method": {"name": "r²SCAN by independent particles, moved to HSE06's gap, without excitons, local fields, phonons or spin–orbit coupling", "program": "dft", "known_error": "In our tests on 54 crystals with direct gaps over 1.2 eV, it missed the refractive index measured below the gap by 3% on average, while Abbe numbers were about a quarter too high, and absorption near the edge was often only half the measured."}, "notes": ["The remaining notes are on the crystal's structure and ground state.", "The gap in r²SCAN is typically 20 to 30% too narrow, by our tests."], "values": {"refractive_index_at_long_wavelengths": 1.54, "electronic_permittivity": 2.38, "refractive_index_at_589_nm": 1.56, "refractive_index_at_589_nm_by_polarisation": {"at 41° from c": 1.52, "along b": 1.57, "at 30° from a": 1.57}, "birefringence_at_long_wavelengths": 0.051, "birefringence_at_589_nm": 0.054, "abbe_number": 59, "onset_of_direct_absorption_at_1_per_μm_eV": 6.24, "onset_above_band_gap_eV": 0.8, "onset_of_direct_absorption_at_10_per_μm_eV": 7.27, "direct_absorption_at_589_nm_per_μm": 0, "efficiency_of_an_ideal_solar_cell_0.5_μm_thick_by_direct_absorption_percent": 0.0}, "structure": {"cell": {"a": 8.465, "b": 5.625, "c": 6.341, "beta": 100.49}, "sites": [["Na", "2a", 0, 0, 0], ["Na", "2b", 0, 0.1948, 0.5], ["Na", "4c", 0.17, 0.7189, 0.6656], ["Li", "4c", 0.1405, 0.4003, 0.9487], ["B", "4c", 0.1604, 0.6569, 0.2383], ["O", "4c", 0.0471, 0.4798, 0.2411], ["O", "4c", 0.1488, 0.8768, 0.3287], ["O", "4c", 0.2152, 0.1046, 0.8713]], "relaxed_in": "r²SCAN", "starting_structure": "a calculated one from the Open Quantum Materials Database"}, "ground_state": {"method": "r²SCAN", "program": "dft", "energy_above_hull_meV_per_atom": 30, "magnetic_order": "none"}, "notes_on_the_results": {"notes": ["Every transition is moved up by 1.06 eV, which makes the least direct gap 5.53 eV, as in HSE06. The band gap in HSE06 is 5.44 eV, and without phonons nothing is absorbed between the two.", "The transition across r²SCAN's least direct gap, at Γ, is weak: its Kane energy 2|p|²/m is 0.06 eV, as a mean over polarisations. The first transition at that point whose mean Kane energy is 1 eV or more lies 0.69 eV higher.", "Direct absorption that is under 1 per μm, but can still matter in a thick piece, begins at the least direct gap of 5.53 eV.", "Some polarisation reaches 1 per μm at 6.20 eV, and at 6.87 eV all of them do, a spread of 0.67 eV. The first polarisation lies at 14° from a and the last at 34° from c, 81° apart.", "Up to 13 eV, the mean ε₂, smoothed by 0.1 eV, has a peak of 3.4 at 9.7 eV.", "The onsets share the error of HSE06's gap. In our tests on crystals other than halides to which it gave 4 to 6 eV, HSE06 missed 14 measured band gaps by 0.4 eV on average, nearly always too narrow, and 28 edges of absorption by as much, either way."]}, "run_times": {"this_property": ["HSE06 single point with band energies (14 atoms, 36 k-points, bands at 3 k-points): 6 s on 16 vCPUs (AMD EPYC).", "r²SCAN single point with independent-particle optics (14 atoms, 128 k-points, 64-point k-mesh for the optics, 78 bands, k·p interpolation between the k-points): 56 s on 4 vCPUs (Intel Xeon).", "r²SCAN single point with independent-particle optics (14 atoms, 128 k-points, 1 k-point for the optics, 23 empty bands): 26 s on 4 vCPUs (Intel Xeon).", "Together these used 7.1 vCPU-minutes."]}}